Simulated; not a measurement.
{"formula": "Cs2CrS4", "space_group": "Pnma", "property": "electric field gradients and quadrupole couplings", "method": {"name": "r²SCAN+rVV10", "program": "dft", "known_error": "In our tests on 74 crystals, 83 quadrupole couplings of various elements lay typically 10% from the measured ones, and within 25% four times in five, though small ones can be far off."}, "notes": ["The gradients are for atoms at rest. Vzz is the tensor's principal value of largest size. A coupling is the size of eQVzz/h, for the isotope's tabulated quadrupole moment Q (Stone, IAEA, INDC(NDS)-0833, 2021). A site's number counts its element's sites in the structure's order.", "The remaining notes are on the crystal's structure and ground state.", "The gap in r²SCAN+rVV10 is typically 20 to 30% too narrow, by our tests."], "structure": {"cell": {"a": 9.84, "b": 7.084, "c": 12.351}, "sites": [["Cs", "4c", 0.0362, 0.25, 0.1667], ["Cs", "4c", 0.3419, 0.25, 0.9016], ["Cr", "4c", 0.2504, 0.25, 0.5841], ["S", "4c", 0.2061, 0.25, 0.4207], ["S", "4c", 0.459, 0.25, 0.6089], ["S", "8d", 0.1658, 0.0135, 0.6545]], "relaxed_in": "r²SCAN+rVV10", "starting_structure": "a calculated one from the Alexandria database"}, "values": {"sites": {"Cs1": {"Vzz_1e21_V_per_m2": -3.98, "asymmetry": 0.33, "isotope": "133Cs", "quadrupole_coupling_size_MHz": 0.33, "highest_NQR_line_MHz": 0.07}, "Cs2": {"Vzz_1e21_V_per_m2": 2.12, "asymmetry": 0.05, "isotope": "133Cs", "quadrupole_coupling_size_MHz": 0.176, "highest_NQR_line_MHz": 0.038}, "Cr": {"Vzz_1e21_V_per_m2": -0.39, "asymmetry": 0.3, "isotope": "53Cr", "quadrupole_coupling_size_MHz": 1.4, "highest_NQR_line_MHz": 0.711}, "S1": {"Vzz_1e21_V_per_m2": 2.66, "asymmetry": 0.36, "Vzz_axis": "along c (towards a neighbouring Cr)", "isotope": "33S", "quadrupole_coupling_size_MHz": 4.47, "highest_NQR_line_MHz": 2.28}, "S2": {"Vzz_1e21_V_per_m2": 2.89, "asymmetry": 0.09, "Vzz_axis": "towards a neighbouring Cr", "isotope": "33S", "quadrupole_coupling_size_MHz": 4.85, "highest_NQR_line_MHz": 2.43}, "S3": {"Vzz_1e21_V_per_m2": 2.45, "asymmetry": 0.22, "Vzz_axis": "towards a neighbouring Cr", "isotope": "33S", "quadrupole_coupling_size_MHz": 4.11, "highest_NQR_line_MHz": 2.07}}}, "ground_state": {"method": "r²SCAN+rVV10", "program": "dft", "energy_above_hull_meV_per_atom": 61, "magnetic_order": "none"}, "notes_on_the_results": {"notes": ["By Löwdin's projections, S1's p orbital along the axis of Vzz holds 1.39 electrons, and the two across it 1.52 each on average; S2's p orbital along the axis of Vzz holds 1.40 electrons, and the two across it 1.52 each on average; S3's p orbital along the axis of Vzz holds 1.39 electrons, and the two across it 1.51 each on average. These counts move charge from anions to cations, so they compare only between sites with like neighbours, and to about 0.03 electron. In our tests an imbalance of under 0.2 electron followed the gradient poorly."]}, "run_times": {"this_property": ["r²SCAN+rVV10 single point with electric field gradients (28 atoms, 54 k-points): 44 s on 16 vCPUs (Intel Xeon).", "r²SCAN+rVV10 single point (28 atoms, 54 k-points): 43 s on 16 vCPUs (Intel Xeon).", "Together these used 23 vCPU-minutes."]}}